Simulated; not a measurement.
{"formula": "GdOs2", "space_group": "P6_3/mmc", "property": "relaxed structure and formation energy", "method": {"name": "r²SCAN", "program": "our DFT code", "known_error": "On alloys and other crystals with few anions or none in our tests, it missed measured formation enthalpies by 0.05 eV per atom and volumes by 1.5% on average. Its competing phases and elements may have used one too. Put on one zero, their energies agreed within 0.13 meV per atom in nine of ten, but about one magnetic run in fifty ended in another state."}, "notes": ["A learned potential took the relaxation's first steps, and DFT finished it. No distortion of lower symmetry was looked for, except any that an order of spins or orbitals brings, so the crystal may be unstable against one.", "The values with spin–orbit coupling rest on a further run, with no atom moved and the spins started along c. All the others leave it out. In our tests on six compounds, our DFT code and VASP differed by 0.01 eV per atom on average in the coupling's effect on the formation energy.", "The hull is built from a list of measured and predicted phases of these elements, in the same method. Most of those were relaxed by a learned potential and then loosely by DFT, which in a few left the potential's cell as it was.", "In our tests the cohesive energies of 22 transition metals missed by 0.4 eV per atom on average, and a compound carries its elements' errors in proportion.", "The states at the Fermi level are averaged over about 0.1 eV.", "A label such as Os1 counts that element's sites, in the structure's order.", "The formation energy is relative to ferromagnetic hcp Gd and hcp Os.", "r²SCAN can choose the wrong magnetic order in a metal."], "caution": "Some of these results are doubtful; see the notes after them.", "values": {"formation_energy_eV_per_atom": -0.249, "energy_above_hull_meV_per_atom": 0, "cohesive_energy_eV_per_atom": 7.0, "band_gap_eV": 0.0, "states_at_fermi_level_per_eV_per_atom": 0.88, "unenhanced_sommerfeld_coefficient_mJ_per_K2_per_mol_of_atoms": 2.07, "density_g_per_cm3": 16.45, "volume_Å3_per_atom": 18.09, "magnetic_order": "ferromagnetic", "kind_of_order_is_decided_in_this_method": true, "net_moment_μB_per_formula_unit": 6.65, "formation_energy_with_spin_orbit_eV_per_atom": -0.282, "band_gap_with_spin_orbit_eV": 0.0, "states_at_fermi_level_with_spin_orbit_per_eV_per_atom": 0.91, "dimensions_of_bonding": 3, "is_polar": false, "nearest_neighbours_Å": {"Os–Os": 2.58, "Gd–Os": 3.11}, "neighbours": {"Gd": "12 Os (3 at 3.11, 6 at 3.12 and 3 at 3.20 Å) and 4 Gd (3 at 3.27 and 1 at 3.30 Å)", "Os1": "6 Os at 2.73 Å and 6 Gd at 3.11 Å [icosahedron]", "Os2": "6 Os (2 at 2.58, 2 at 2.71 and 2 at 2.73 Å) and 6 Gd (4 at 3.12 and 2 at 3.20 Å) [icosahedron]"}, "lowest_mixture_of_other_formulas": [{"formula": "Os", "share_of_atoms": 0.533}, {"formula": "Gd5Os2", "space_group": "C2/c", "share_of_atoms": 0.467, "formation_energy_eV_per_atom": -0.19, "structure_is_by_analogy": true}], "energy_above_that_mixture_meV_per_atom": -160}, "measured": ["Measured at an unlisted temperature: a = 5.319 Å and c = 8.838 Å (Compton and Matthias, Acta Crystallographica 12, 651, 1959; COD 2310174). The relaxed volume is 0.2% larger. In the measured cell, the relaxed fractional coordinates put every atom within 0.04 Å of its measured place.", "Measured: saturation moment per atom 2.24 μB.", "Measured: saturation moment per atom 2.23 μB (MgZn2 type, 0 K).", "Measured: volume 18.05 Å³/atom (diffraction)."], "structure": {"cell": {"a": 5.289, "c": 8.96}, "sites": [["Gd", "4f", "1/3", "2/3", 0.0658], ["Os", "2a", 0, 0, 0], ["Os", "6h", 0.8295, 0.659, 0.25]], "relaxed_in": "r²SCAN", "before_relaxation": {"source": "a measured one from the Crystallography Open Database", "space_group": "P6_3/mmc", "cell": {"a": 5.319, "c": 8.838}, "sites": [["Gd", "4f", "1/3", "2/3", 0.063], ["Os", "2a", 0, 0, 0], ["Os", "6h", 0.833, 0.666, 0.25]]}}, "notes_on_the_results": {"notes": ["Learned potentials relaxed some other structures of this formula and put them higher, and DFT didn't calculate them, so one may still be lower. The nearest is in space group Fd-3m, and is estimated to lie about 35 meV per atom higher.", "The relaxed crystal is itself among the listed phases, one from the Materials Project, and the Materials Project or the COD lists a sample in its space group."]}, "run_times": {"relaxation_and_ground_state": ["Our DFT code, r²SCAN single point (12 atoms, 75 k-points, spin-polarised): 32 s on 4 vCPUs (AMD EPYC).", "Our DFT code, r²SCAN relaxation, 2 runs (12 atoms, spin-polarised): 17 s (245 k-points, 6 steps) and 60 s (600 k-points, 5 steps) on 16 vCPUs (AMD EPYC).", "Our DFT code, r²SCAN single point, 3 runs (12 atoms, 320 k-points, spin-polarised, light settings): 27 to 41 s each on 4 vCPUs (AMD EPYC), summing to 1.8 min.", "Our DFT code, r²SCAN single point, 8 runs (spin-polarised): from 11 s (12 atoms, 320 k-points, light settings) to 65 s (48 atoms, 80 k-points, light settings) on 16 vCPUs (AMD EPYC), summing to 4.0 min.", "Our DFT code, r²SCAN single point with band energies (12 atoms, 600 k-points, bands at 112 k-points, spin-polarised): 32 s on 16 vCPUs (AMD EPYC).", "Our DFT code, r²SCAN single point with density of states (12 atoms, 144 k-points, 1,152-point k-mesh for the density of states, spin-polarised): 20 s on 16 vCPUs (AMD EPYC).", "Our DFT code, r²SCAN+SOC single point with density of states (12 atoms, 144 k-points, 1,152-point k-mesh for the density of states): 4.6 min on 16 vCPUs (AMD EPYC).", "Together these used 3.0 vCPU-hours."]}}